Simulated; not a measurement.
{"formula": "AgAlSiSe4", "space_group": "I-4", "property": "point defect", "of": {"defect": "Se on Al's site"}, "method": {"name": "HSE06 supercell at one k-point, with the atoms held where r²SCAN+rVV10 left them after a search in PBEsol, and corrected for its size", "program": "VASP 6.6.1, with our DFT code for the band gap and the permittivities, and pydefect 0.10.1 for the correction", "known_error": "This sort of defect wasn't checked systematically, but donors' levels deeper than 0.1 eV were 0.3 eV from measured ones on average, and anion vacancies' 0.5 eV; it binds localised holes less deeply than our study in r²SCAN, by up to 2 eV in the widest gaps."}, "notes": ["Charges from +3 to −3 were calculated, in a supercell of 56 atoms whose images lie 11.5 Å apart. There, at one mean-value k-point, away from Γ, VASP relaxed 20 defect structures with PBEsol, and then, with r²SCAN+rVV10, the best at each charge that the defect held. A relaxation stops, often at its first step in the second functional, once it is predicted to gain under 4 meV more in the first or 8 meV in the second, and that gain is counted. One that runs out of steps may have up to 50 meV left. The size correction (after Kumagai and Oba) uses a static permittivity of 8.5 to 8.7 by axis.", "VASP then ran HSE06 on six of the defect's structures and on the perfect cell, with the atoms held. Those are the states that were stable in r²SCAN or might become so, and the hybrid hasn't tested any other charge. The valence-band top is the perfect cell's highest level, moved by r²SCAN's step from its k-point to the true top, and the gap of 2.9 eV is HSE06's by our DFT code.", "Only the nearest neighbours are listed, so longer bonds may be left out.", "The remaining notes are on the crystal's structure and ground state.", "r²SCAN+rVV10 puts Cu's and Ag's filled d levels too high, so such a compound's gap is typically 0.6 to 1.1 eV too narrow, and can close."], "caution": "Some of these results are doubtful; see the notes after them.", "values": {"host_band_gap_eV": 2.94, "stable_charges": [1, 0, -1, -3], "transition_levels": [{"charges": "+1/0", "above_valence_band_eV": 0.63, "below_conduction_band_eV": 2.31}, {"charges": "0/-1", "above_valence_band_eV": 1.16, "below_conduction_band_eV": 1.78}, {"charges": "-1/-3", "above_valence_band_eV": 2.41, "below_conduction_band_eV": 0.53}]}, "structure": {"cell": {"a": 5.766, "c": 10.184}, "sites": [["Ag", "2a", 0, 0, 0], ["Al", "2c", 0, 0.5, 0.25], ["Si", "2b", 0, 0, 0.5], ["Se", "8g", 0.2166, 0.2304, 0.6354]], "relaxed_in": "r²SCAN+rVV10", "starting_structure": "a guess, made by putting other elements into a structure that a learned potential had relaxed, and scaling its cell"}, "ground_state": {"method": "r²SCAN+rVV10", "program": "our DFT code", "energy_above_hull_meV_per_atom": 0, "magnetic_order": "none"}, "notes_on_the_results": {"notes": ["As the Fermi level rises through the gap, the defect's charge goes from +1 to 0, then −1, then −3. (+1/0) lies 0.63 eV above the valence-band top and 2.31 eV below the conduction-band bottom. (0/−1) lies 1.16 eV above the valence-band top and 1.78 eV below the conduction-band bottom. (−1/−3) lies 2.41 eV above the valence-band top and 0.53 eV below the conduction-band bottom. It takes more than one electron at once (negative U), and there the charge −2 lies 0.14 eV higher.", "Counting from the valence-band top, the study from r²SCAN+rVV10's energies, in the same gap, has (+1/0) unsettled at 0.68 eV; (0/−1) at 1.27 eV; (−1/−3) at 2.37 eV. That study's energy at a charge of 0 isn't plain r²SCAN's, whose self-interaction tends to spread a carrier. The trapped hole's energy is taken from its orbital, as calculated in the same structure without that carrier.", "At a charge of +1, it has 4 Se at 2.53 to 2.67 Å, where Al had 4 Se at 2.41 Å. At a charge of 0, with one unpaired electron and 79% of the atoms' spin on two Se, it has 3 Se at 2.50 to 2.72 Å, where Al had 4 Se at 2.41 Å (of which 1 Se is now 3.06 Å away), and lies 0.6 Å off the site. At a charge of −1, it has 3 Se at 2.49 to 2.76 Å, where Al had 4 Se at 2.41 Å (of which 1 Se is now 3.45 Å away), and lies 0.8 Å off the site. At a charge of −3, it has 1 Si at 2.36 Å, 2 Se at 2.51 to 2.87 Å and 1 Ag at 2.84 Å, where Al had 4 Se at 2.41 Å (of which 2 Se are now 3.30 to 3.34 Å away), and lies 1.4 Å off the site, and one Se atom has moved 1.0 Å away from the defect's site.", "With self-interaction taken out, the study in r²SCAN traps a hole 1.27 eV from the valence-band top, at a charge of 0. Methods can differ by half an eV or more on such a carrier, even on one structure.", "HSE06 often makes so wide a gap too narrow, by a few tenths of an eV or, in the widest, by over 2 eV, so levels may lie further from one edge or both than is given, and one just inside the true gap may be missed."]}, "run_times": {"this_property": ["Our DFT code, r²SCAN single point, 2 runs (7 atoms): 13 s (245 k-points) and 14 s (4×4×4 k-mesh) on 4 vCPUs (AMD EPYC).", "Our DFT code, r²SCAN single point with band energies, 2 runs (7 atoms, 4×4×4 k-mesh): 12 s (bands at 19 k-points) and 20 s (bands at 63 k-points) on 4 vCPUs (AMD EPYC).", "Our DFT code, HSE06 single point with band energies (7 atoms, 4×4×4 k-mesh, bands at 4 k-points): 25 s on 16 vCPUs (AMD EPYC).", "Our DFT code, r²SCAN single point with band energies (7 atoms, 5×5×5 k-mesh, bands at 4 k-points): 6 s on 4 vCPUs (AMD EPYC).", "Our DFT code, r²SCAN DFPT Γ-point phonons, permittivity and Born charges with their ground state (7 atoms, 5×5×5 k-mesh, further k-points of its own for the field's response): 29 s on 16 vCPUs (Intel Xeon).", "pydefect, finite-size charge corrections, 32 runs: 2 to 4 s each on 4 vCPUs, summing to 74 s.", "Its runs, timed or not, include those on the perfect crystal, and the semilocal search for the defect's structures."]}}